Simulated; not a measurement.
{"formula": "CrNb2S6", "space_group": "C2/m", "property": "electric field gradients and quadrupole couplings", "method": {"name": "r²SCAN+rVV10", "program": "dft", "known_error": "In our tests on 74 crystals, none a known magnet or with a U, 83 quadrupole couplings lay typically 10% from the measured ones, but small ones can be far off, and in four salts with nearly degenerate d orbitals Fe's Mössbauer splittings were mostly 1.6 to 3 times too large."}, "notes": ["The gradients are for atoms at rest. Vzz is the tensor's principal value of largest size. A coupling is the size of eQVzz/h, for the isotope's tabulated quadrupole moment Q (Stone, IAEA, INDC(NDS)-0833, 2021). A site's number counts its element's sites in the structure's order.", "The gradients are those of the magnetic state, whose order, uneven filling of the orbitals or slight distortion can give a site a gradient or an asymmetry that the structure's symmetry forbids. Where it makes a site's atoms differ, the largest is given. An NQR line leaves out the hyperfine field of that order, which would split it.", "The remaining notes are on the crystal's structure and ground state.", "Without a U, r²SCAN+rVV10 can turn an insulating sulfide or selenide with moments into a metal, as r²SCAN did GaV₄S₈ in our tests, though most such metals had no gap in HSE06 either.", "r²SCAN+rVV10 can give a metal moments that are too large, or that the real one lacks, and can choose the wrong order."], "caution": "Some of these results are doubtful; see the notes after them.", "values": {"sites": {"Cr": {"Vzz_1e21_V_per_m2": -2.8, "asymmetry": 0.86, "isotope": "53Cr", "quadrupole_coupling_size_MHz": 10.2, "highest_NQR_line_MHz": 5.67}, "Nb": {"Vzz_1e21_V_per_m2": -6.11, "asymmetry": 0.23, "Vzz_axis": "at 68° to its shortest bond (to S)", "isotope": "93Nb", "quadrupole_coupling_size_MHz": 47.3, "highest_NQR_line_MHz": 7.84}, "S1": {"Vzz_1e21_V_per_m2": 4.47, "asymmetry": 0.55, "isotope": "33S", "quadrupole_coupling_size_MHz": 7.51, "highest_NQR_line_MHz": 3.94}, "S2": {"Vzz_1e21_V_per_m2": -1.34, "asymmetry": 0.55, "isotope": "33S", "quadrupole_coupling_size_MHz": 2.24, "highest_NQR_line_MHz": 1.18}, "S3": {"Vzz_1e21_V_per_m2": -5.43, "asymmetry": 0.36, "isotope": "33S", "quadrupole_coupling_size_MHz": 9.12, "highest_NQR_line_MHz": 4.66}}}, "structure": {"cell": {"a": 15.398, "b": 3.391, "c": 7.18, "beta": 107.96}, "sites": [["Cr", "2a", 0, 0, 0], ["Nb", "4i", 0.3429, 0, 0.6737], ["S", "4i", 0.1631, 0, 0.0827], ["S", "4i", 0.1685, 0, 0.5831], ["S", "4i", 0.4953, 0, 0.2339]], "relaxed_in": "r²SCAN+rVV10", "starting_structure": "a calculated one from the Alexandria database"}, "ground_state": {"method": "r²SCAN+rVV10", "program": "dft", "energy_above_hull_meV_per_atom": 52, "magnetic_order": "ferromagnetic", "kind_of_order_is_decided_in_this_method": false}, "notes_on_the_results": {"notes": ["By Löwdin's projections, Nb's d orbitals hold 3.87 electrons, and dxy + dx²−y² − (dxz + dyz)/2 − dz² is −0.11, with z along the axis of Vzz. These counts move charge from anions to cations, so they compare only between sites with like neighbours, and to about 0.03 electron. A positive imbalance makes Vzz more positive, but uneven p orbitals, which aren't counted, often outweigh it.", "At Cr, S1, S2 and S3, a coarser mesh of k-points may change the gradient by up to a quarter, or by 0.04 × 10²¹ V/m² where it is small.", "Where the asymmetry is near 1, Vzz's sign and axis say little.", "The remaining notes are on the crystal's structure and ground state.", "The magnetic order is undecided, since the lowest states are too close to rank with confidence."]}, "run_times": {"this_property": ["r²SCAN+rVV10 single point with electric field gradients, 2 runs (9 atoms, spin-polarised): 60 s (1,323 k-points) and 1.9 min (2,304 k-points) on 16 vCPUs (AMD EPYC).", "r²SCAN+rVV10 single point (9 atoms, 640 k-points, spin-polarised): 49 s on 16 vCPUs (AMD EPYC).", "Together these used 60 vCPU-minutes."]}}